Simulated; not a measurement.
{"title": "PH₃(g) → PH₂* + H*, at the two atoms of one dimer (bare Si and bare Si) on Si(001)-2×1, calculated in a cell of four dimers", "sort": "dissociative adsorption", "process": "epitaxy on Si from the vapour, or its doping, pretreatment or contamination", "equation": "PH₃(g) → PH₂* + H*", "surface": "Si(001)-2×1, calculated in a cell of four dimers: rows of dimers, four to a cell. It is clean. The site is the two atoms of one dimer (Si and Si), which are bare. In the equation, * marks a group on the surface.", "molecules": ["phosphine"], "series": [{"series": "dissociative adsorption, as the face changes (reaction: PH₃(g) → PH₂* + H*; crystal: Si; cover of the other sites: none)", "what_changes": "the face", "here": "(001)-2×1 in a cell of four dimers, at the two atoms of one dimer (bare Si and bare Si)"}, {"series": "dissociative adsorption, as the reaction changes (crystal: Si; face: (001)-2×1 in a cell of four dimers; cover of the other sites: none; at the two atoms of one dimer (bare Si and bare Si))", "what_changes": "the reaction", "here": "PH₃(g) → PH₂* + H*"}], "method": {"slab": "The slab has 7 atomic layers, and was built at the bulk's r²SCAN+rVV10 lattice constants. Its lowest two layers are held, as is the underside's ending of H. The top's reconstruction and cover were chosen, and weren't tested against others. For this record DFT relaxed all but the 32 held atoms of the slab's 72 (Si₅₆H₁₆), in a periodic cell of 10.87 by 10.87 Å at 90° (1.18 nm²) that is 25 Å high.", "dft": "Plane-wave PAW DFT in our DFT code, with a cutoff of 510 eV (around which the plane waves fade out), a 2×2 mesh of k-points shifted from Γ by 0.5 and 0.5 of a step, Gaussian smearing of 0.02 eV and a dipole correction. Each gas is one molecule in a box, at the same cutoff. Structures were converged on r²SCAN+rVV10's own forces, to 0.03 eV/Å unless a doubt says otherwise, by our optimiser, in which a learned potential only chooses the next point. Each energy is then a single point with a search for lower electronic states, magnetic ones included. The values in HSE06-D3(BJ), rev-vdW-DF2 and RPBE are such single points on r²SCAN+rVV10's structures, and not those methods' own minima or saddles. RPBE has no dispersion term, so can put a state that dispersion binds, as it does a large adsorbed molecule, far too high.", "search": "Paths were searched with the potential PET-MAD (PET-MAD-S 1.6, learned from r²SCAN without spin), with D3(BJ) added. From 2 choices of reacting atoms it relaxed 211 poses with the bonds half made, tried to climb from 21 of them to saddles, and drove the bonds from 20 other starts, and found 35 paths, repeats included. Some of those tries were on this slab with its other bare atoms of group IV capped by H, since the potential can let them catch the fragments. A saddle from there was only a first guess on the bare slab. 4 of the lowest paths were then tried in DFT. The record gives one that runs downhill from the gas if there is one, and otherwise the lowest, preferring those without side reactions. Each saddle has a negative curvature in DFT, and was followed down on both sides. A lower path, or another reaction altogether, may exist. Any barrier between the gas and the path's start wasn't searched for in DFT.", "zero_point_terms": "They are harmonic, from the vibrations of 10 atoms at and around the reacting bonds, with all the others held. Each is for r²SCAN+rVV10's own states, and needn't suit a method whose value is between others.", "warnings": "The optimiser's points go through the program's interface for dynamics, which can warn of a trajectory's energy whenever the search jumps to an unrelated structure. A real change of electronic state at a given structure shows against its single point, and is then listed as a doubt."}, "known_errors": ["This sort of step missed our check against measurements. Against 3 measured activation energies of hydrides' and HCl's sticking on Si(001) and Ge(001), with zero-point terms added and the lowest of our mechanisms for each, r²SCAN+rVV10 was off by 0.33 eV on average (98% of their mean size), and too low in each. On the same structures the error was 0.26 eV (77%) in HSE06-D3(BJ), 0.21 eV (62%) in rev-vdW-DF2, 0.19 eV (57%) in RPBE. An apparent activation energy of sticking is only a rough measure of the saddle's energy from the gas.", "In 94 random steps of this kind, a second search with two to four times the tries found a path more than 0.1 eV lower, or one with no barrier, in 6, where barriers averaged 1.0 eV. Six slower ones hadn't ended, and neither search can find a mechanism that wasn't among its routes.", "On our structures, mostly of non-metals, VASP's single points repeated 133 of r²SCAN+rVV10's barriers to 0.008 eV on average (1% of their mean size), and 159 reaction energies to 0.012 eV (1%). A finer k-mesh moved such values by under 0.01 eV on average (under 1%), and by 0.17 eV at most.", "Energies are electronic ones, extrapolated to no smearing, with no zero-point, thermal or entropy terms and no spin–orbit coupling. They hold for this slab and coverage, and the slab's size wasn't varied for this case."], "reacting_bonds": {"site_and_mechanism": "PH₂ goes to a surface Si atom and H to the other", "bonds_to_form": ["P73–Si6", "H74–Si8"], "bonds_to_break": ["P73–H74"]}, "outcome": "One saddle was found on the path.", "values": [{"quantity": "barrier", "definition": "The energy of the saddle less that of the path's start.", "eV": {"r²SCAN+rVV10": 0.71, "HSE06-D3(BJ)": 0.79, "rev-vdW-DF2": 0.69, "RPBE": 0.66}, "agreement": "The slab's 3 methods with dispersion span 0.10 eV, or 14% of r²SCAN+rVV10's value.", "zero_point_term_to_add_eV": {"r²SCAN+rVV10": -0.1}}, {"quantity": "saddle's energy from the gas", "definition": "The energy of the saddle less that of the reactants apart. It's negative where the saddle lies below the gas's level.", "eV": {"r²SCAN+rVV10": -0.58, "HSE06-D3(BJ)": -0.63, "rev-vdW-DF2": -0.45, "RPBE": -0.04}, "agreement": "The slab's 3 methods with dispersion agree on the sign, and span 0.18 eV, or 31% of r²SCAN+rVV10's value. RPBE, without dispersion, has the same sign as r²SCAN+rVV10.", "zero_point_term_to_add_eV": {"r²SCAN+rVV10": 0.0}}, {"quantity": "reverse barrier", "definition": "The energy of the saddle less that of the path's end.", "eV": {"r²SCAN+rVV10": 1.81, "HSE06-D3(BJ)": 1.8, "rev-vdW-DF2": 1.71, "RPBE": 1.71}, "agreement": "The slab's 3 methods with dispersion span 0.10 eV, or 6% of r²SCAN+rVV10's value.", "zero_point_term_to_add_eV": {"r²SCAN+rVV10": -0.06}}, {"quantity": "adsorption energy", "definition": "The energy of the path's start less that of the reactants apart. It's negative where the gas binds. In that state Si6–P73 formed already, though none of the step's bonds has parted. Only places near the reacting sites were searched.", "eV": {"r²SCAN+rVV10": -1.29, "HSE06-D3(BJ)": -1.42, "rev-vdW-DF2": -1.13, "RPBE": -0.7}, "agreement": "The slab's 3 methods with dispersion agree on the sign, and span 0.29 eV, or 22% of r²SCAN+rVV10's value. RPBE, without dispersion, has the same sign as r²SCAN+rVV10.", "zero_point_term_to_add_eV": {"r²SCAN+rVV10": 0.1}}, {"quantity": "reaction energy", "definition": "The energy of the path's end less that of the reactants apart. It's negative where the step releases energy. The product is the minimum in which this path ends, and may not be the lowest.", "eV": {"r²SCAN+rVV10": -2.39, "HSE06-D3(BJ)": -2.43, "rev-vdW-DF2": -2.15, "RPBE": -1.75}, "agreement": "The slab's 3 methods with dispersion agree on the sign, and span 0.28 eV, or 12% of r²SCAN+rVV10's value. RPBE, without dispersion, has the same sign as r²SCAN+rVV10.", "zero_point_term_to_add_eV": {"r²SCAN+rVV10": 0.06}}], "rate_constants": {"about": "log₁₀ of rates in s⁻¹ over one saddle at one site, by harmonic transition-state theory. Each takes its method's energies, and r²SCAN+rVV10's quantum vibrations of the atoms that the zero-point terms cover, with those under 50 cm⁻¹ raised to that. The spread is that of the methods with dispersion. It isn't the whole error, since tunnelling, other paths, anharmonic motion and the other atoms' entropy are left out. None is given where a barrier is too low for the theory, or from a molecule that the method binds by under 3kT. They haven't been checked against measurements, and aren't rates of growth or etching.", "tables": [{"of": "From the gas over the saddle. It's for a free site and an ideal gas at 1 Torr, and holds while adsorbed molecules mostly desorb again. None is given where they would mostly fill the site.", "rates": [{"celsius": 600, "log10_per_second": {"r²SCAN+rVV10": null, "HSE06-D3(BJ)": null, "rev-vdW-DF2": 4.6, "RPBE": 2.3}}, {"celsius": 800, "log10_per_second": {"r²SCAN+rVV10": null, "HSE06-D3(BJ)": null, "rev-vdW-DF2": 4.3, "RPBE": 2.4}}, {"celsius": 1000, "log10_per_second": {"r²SCAN+rVV10": 4.6, "HSE06-D3(BJ)": null, "rev-vdW-DF2": 4.1, "RPBE": 2.5}}]}, {"of": "From the path's start over the saddle. The molecule can desorb instead, so this doesn't rank gases by how readily they react.", "rates": [{"celsius": 400, "log10_per_second": {"r²SCAN+rVV10": 7.8, "HSE06-D3(BJ)": 7.2, "rev-vdW-DF2": 8.0, "RPBE": 8.2}, "spread_in_decades": 0.8}, {"celsius": 600, "log10_per_second": {"r²SCAN+rVV10": 8.9, "HSE06-D3(BJ)": 8.5, "rev-vdW-DF2": 9.0, "RPBE": 9.2}, "spread_in_decades": 0.5}, {"celsius": 800, "log10_per_second": {"r²SCAN+rVV10": 9.6, "HSE06-D3(BJ)": 9.2, "rev-vdW-DF2": 9.7, "RPBE": 9.8}, "spread_in_decades": 0.5}, {"celsius": 1000, "log10_per_second": {"r²SCAN+rVV10": 10.1, "HSE06-D3(BJ)": 9.8, "rev-vdW-DF2": 10.2, "RPBE": 10.3}, "spread_in_decades": 0.4}]}, {"of": "Backwards from the path's end over the saddle.", "rates": [{"celsius": 400, "log10_per_second": {"r²SCAN+rVV10": -0.3, "HSE06-D3(BJ)": -0.3, "rev-vdW-DF2": 0.4, "RPBE": 0.4}, "spread_in_decades": 0.7}, {"celsius": 600, "log10_per_second": {"r²SCAN+rVV10": 2.7, "HSE06-D3(BJ)": 2.7, "rev-vdW-DF2": 3.3, "RPBE": 3.3}, "spread_in_decades": 0.6}, {"celsius": 800, "log10_per_second": {"r²SCAN+rVV10": 4.6, "HSE06-D3(BJ)": 4.7, "rev-vdW-DF2": 5.1, "RPBE": 5.1}, "spread_in_decades": 0.5}, {"celsius": 1000, "log10_per_second": {"r²SCAN+rVV10": 5.9, "HSE06-D3(BJ)": 6.0, "rev-vdW-DF2": 6.3, "RPBE": 6.3}, "spread_in_decades": 0.4}]}]}, "notes": ["HSE06-D3(BJ)'s values are less sure, since the program warned of the surface before the step, the path's start, the saddle and the path's end (dispersion reference change)."], "states": {"about": "All of these are r²SCAN+rVV10's, unless a key names another method. An atom's number is its place in the cell, and a bonded neighbour is any atom within about 1.3 times the sum of the covalent radii, which at a saddle can be a mere contact. Energies count from the surface before the step, with any arriving gas far away. An imaginary wavenumber is from DFT's curvature along a direction that the optimiser's model gave, so its size is a lower limit. Stiff vibrations are the harmonic ones above 1300 cm⁻¹, of the atoms around the reacting bonds alone. Bader's charges are left out where their basins were doubtful, and on a slab with covalent bonds between like atoms, where their signs can mislead. Löwdin's are on another scale, and are too positive by the electrons that their orbitals miss, as their mean shows. A slab's gap and edges are those of the whole thin slab at its k-points, surface states and underside included, so they aren't the material's own. Those points omit Γ, so they can overstate even the slab's gap, and serve only to compare states. Where a molecule has no bound empty level, its LUMO is a state of its box. The dipole is the whole cell's, and is positive where its positive end is on top.", "in_order": [{"state": "the surface before the step", "is": "a minimum", "bonded_neighbours_Å": {"Si6": "Si13 2.33, Si12 2.33, Si8 2.34", "Si8": "Si6 2.34, Si14 2.38, Si16 2.38"}, "loewdin_charges_e": {"Si6": 0.24, "Si8": -0.12, "mean of all atoms": 0.04}, "gap_eV": {"r²SCAN+rVV10": 0.45, "HSE06-D3(BJ)": 0.8}, "band_edges_from_the_vacuum_eV": {"r²SCAN+rVV10": {"highest_filled": -5.34, "lowest_empty": -4.9}, "HSE06-D3(BJ)": {"highest_filled": -5.5, "lowest_empty": -4.7}}, "dipole_e_Å": -0.16}, {"state": "the arriving gas", "is": "a molecule of PH₃", "lengths_Å": {"P73–H74": 1.42}, "stiff_vibrations_per_cm": [2395, 2403, 2405], "bonded_neighbours_Å": {"P73": "H74 1.42, H75 1.42, H76 1.42", "H74": "P73 1.42"}, "loewdin_charges_e": {"P73": 0.06, "H74": 0.04, "mean of all atoms": 0.05}, "homo_lumo_gap_eV": {"r²SCAN+rVV10": 6.77, "HSE06-D3(BJ)": 6.92}}, {"state": "the path's start", "is": "a minimum", "energy_eV": -1.29, "lengths_Å": {"P73–Si6": 2.29, "H74–Si8": 4.1, "P73–H74": 1.41}, "stiff_vibrations_per_cm": [2368, 2451, 2465], "bonded_neighbours_Å": {"Si6": "P73 2.29, Si12 2.36, Si13 2.36, Si8 2.43", "Si8": "Si16 2.40, Si14 2.40, Si6 2.43", "P73": "H75 1.41, H74 1.41, H76 1.42, Si6 2.29", "H74": "P73 1.41"}, "loewdin_charges_e": {"Si6": 0.11, "Si8": -0.2, "P73": 0.47, "H74": 0.08, "mean of all atoms": 0.04}, "gap_eV": {"r²SCAN+rVV10": 0.61, "HSE06-D3(BJ)": 0.97}, "dipole_e_Å": 0.34}, {"state": "the saddle", "is": "a saddle", "energy_eV": -0.58, "lengths_Å": {"P73–Si6": 2.28, "H74–Si8": 2.05, "P73–H74": 1.57}, "angles_deg": {"H74–P73–Si6": 87, "P73–H74–Si8": 115}, "imaginary_wavenumber_per_cm": 911, "stiff_vibrations_per_cm": [1493, 2300, 2442], "bonded_neighbours_Å": {"Si6": "P73 2.28, Si13 2.35, Si12 2.35, Si8 2.42", "Si8": "Si16 2.37, Si14 2.38, Si6 2.42", "P73": "H75 1.41, H76 1.43, H74 1.57, Si6 2.28", "H74": "P73 1.57"}, "loewdin_charges_e": {"Si6": 0.1, "Si8": -0.14, "P73": 0.28, "H74": 0.06, "mean of all atoms": 0.04}, "gap_eV": {"r²SCAN+rVV10": 0.59, "HSE06-D3(BJ)": 0.95}, "dipole_e_Å": 0.23}, {"state": "the path's end", "is": "a minimum", "energy_eV": -2.39, "lengths_Å": {"P73–Si6": 2.27, "H74–Si8": 1.49, "P73–H74": 3.84}, "stiff_vibrations_per_cm": [2167, 2329, 2354], "bonded_neighbours_Å": {"Si6": "P73 2.27, Si12 2.36, Si13 2.36, Si8 2.41", "Si8": "H74 1.49, Si16 2.36, Si14 2.36, Si6 2.41", "P73": "H75 1.42, H76 1.43, Si6 2.27", "H74": "Si8 1.49"}, "loewdin_charges_e": {"Si6": 0.14, "Si8": 0.17, "P73": 0.0, "H74": -0.04, "mean of all atoms": 0.04}, "gap_eV": {"r²SCAN+rVV10": 0.62, "HSE06-D3(BJ)": 0.98}, "dipole_e_Å": -0.12}]}, "structures": {"about": "Positions in Å of the reacting groups and the atoms that hold them, with the vacuum along +z. The slab is periodic in its plane, so two bonded atoms may be printed a cell apart. The minima and saddles are r²SCAN+rVV10's.", "the path's start": "Si6 6.04 6.04 14.75; Si8 7.71 7.71 15.33; Si12 6.94 4.10 13.75; Si13 4.10 6.95 13.75; Si14 9.34 6.80 13.81; Si16 6.80 9.34 13.81; P73 5.26 5.26 16.75; H74 6.21 4.66 17.61; H75 4.64 6.20 17.60; H76 4.27 4.25 16.64", "the saddle": "Si6 5.96 5.95 14.79; Si8 7.65 7.65 15.15; Si12 6.94 4.08 13.77; Si13 4.08 6.94 13.79; Si14 9.38 6.77 13.78; Si16 6.78 9.39 13.79; P73 6.05 5.87 17.07; H74 7.34 6.76 16.97; H75 5.16 6.86 17.52; H76 5.60 4.74 17.82", "the path's end": "Si6 5.88 5.88 14.98; Si8 7.58 7.58 15.01; Si12 6.91 4.13 13.78; Si13 4.12 6.91 13.79; Si14 9.40 6.74 13.76; Si16 6.74 9.40 13.76; P73 5.44 5.21 17.11; H74 7.98 7.99 16.39; H75 4.46 6.22 17.33; H76 4.47 4.25 16.69"}, "run_times": ["relaxations with the learned potential PET-MAD and D3(BJ) (72 atoms): 24 s on 8 vCPUs (AMD EPYC).", "r²SCAN+rVV10 relaxation in our DFT code, with the learned potential PET-MAD choosing the steps, 4 runs (72 to 76 atoms): 43 to 72 s each on 16 vCPUs (AMD EPYC).", "r²SCAN+rVV10 single point in our DFT code, with a search for lower electronic states, 7 runs (72 to 76 atoms): 70 to 124 s each on 16 vCPUs (AMD EPYC).", "search for the step's paths with the learned potential PET-MAD and D3(BJ), 2 runs (76 to 82 atoms): 721 to 2,283 s each on 16 vCPUs (AMD EPYC, Intel Xeon).", "r²SCAN+rVV10 relaxation of a molecule in our DFT code, with the learned potential PET-MAD choosing the steps, 2 runs (4 atoms): 12 to 22 s each on 8 vCPUs (AMD EPYC).", "r²SCAN+rVV10 single point of a molecule in our DFT code, with a search for lower electronic states (4 atoms): 16 s on 8 vCPUs (AMD EPYC).", "r²SCAN+rVV10 search for saddles and their ends in our DFT code, with the learned potential PET-MAD choosing the steps (76 atoms): 548 s on 16 vCPUs (AMD EPYC).", "rev-vdW-DF2 single point of a molecule in our DFT code, with a search for lower electronic states (4 atoms): 9 s on 8 vCPUs (AMD EPYC).", "RPBE single point of a molecule in our DFT code, with a search for lower electronic states (4 atoms): 6 s on 8 vCPUs (AMD EPYC).", "HSE06-D3(BJ) single point of a molecule in our DFT code, with a search for lower electronic states (4 atoms): 10 s on 8 vCPUs (AMD EPYC).", "rev-vdW-DF2 single point in our DFT code, with a search for lower electronic states (72 atoms): 71 s on 16 vCPUs (Intel Xeon).", "RPBE single point in our DFT code, with a search for lower electronic states (72 atoms): 53 s on 16 vCPUs (AMD EPYC).", "HSE06-D3(BJ) single point in our DFT code, with a search for lower electronic states (72 atoms): 19 s on one H200.", "rev-vdW-DF2 single points on 3 structures in our DFT code, with a search for lower electronic states (76 atoms): 193 s on 16 vCPUs (AMD EPYC).", "RPBE single points on 3 structures in our DFT code, with a search for lower electronic states (76 atoms): 147 s on 16 vCPUs (AMD EPYC).", "HSE06-D3(BJ) single points on 3 structures in our DFT code, with a search for lower electronic states (76 atoms): 47 s on one H200.", "r²SCAN+rVV10 force constants by finite differences in our DFT code, 4 runs (72 to 76 atoms): 266 to 433 s each on 16 vCPUs (AMD EPYC).", "r²SCAN+rVV10 force constants by finite differences in our DFT code (4 atoms): 36 s on 8 vCPUs (AMD EPYC)."]}